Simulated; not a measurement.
{"material": "Fd-3m C(111) on monolayer GaSe", "what": "A dielectric film's permittivity, and the inverse capacitance of its ideal interface, calculated in r²SCAN+rVV10", "check_against_measurements": "The interface capacitance from this method failed its check against measurements, so it is only an ideal, abrupt interface's and shouldn't be taken for a real device's. On six measured capacitors it did worse than guessing, being about 60 m²/F too low for two of amorphous Al₂O₃, for which sapphire stood in, and from 7 too low to 9 too high for the others. The permittivities were far better than guessing, but also missed the bars that were set beforehand: the static one through a few crystals with soft modes, and the electronic one narrowly.", "cell": {"method": "Both lattices are from r²SCAN+rVV10 in VASP, and the channel is strained to fit the film. This is the pair's smallest fit, whose faces needn't be those that would grow. The learned potential PET-MAD, with D3's dispersion, relaxed 32 placings and chose the endings and how the two lie, on a thicker channel that was then cut to one layer. r²SCAN+rVV10 in our DFT code then relaxed the stack to 0.01 eV/Å, within any symmetry that it nearly had, and with the channel's furthest plane of atoms held where that potential left it. The DFT runs have no spin. It wasn't searched for unstable modes, and nothing tests whether the two would react.", "film": {"bulk_lattice_lengths_A": [3.559, 3.559, 3.559], "atoms": 161, "thickness_between_outer_atoms_A": 22.1, "plane_at_the_interface_before_relaxing": "7 C"}, "channel": {"bulk_lattice_lengths_A": [3.76, 3.76, 16.028], "atoms": 12, "thickness_between_outer_atoms_A": 3.8, "plane_at_the_interface_before_relaxing": "3 Se", "strain_in_the_plane": "+2.2% and +2.2%"}, "shortest_distance_across": "2.01 Å, from the channel's Se to the film's C"}, "warnings": ["Hydrogen closes the film's outer face.", "The film meets the channel with a bare cut of its crystal, whose atoms lack neighbours. A real, passivated face may lie further off, and each Å of vacuum adds 11.3 m²/F."], "with_frozen_ions": {"method": "r²SCAN+rVV10, with electrons drawn in by a charged sheet over the film. The ions are frozen.", "program": "our DFT code", "no_value": "The gate changed the filling of the film's own levels by more than our limit, which is 2% of the added carriers. That says nothing of a real stack's leakage, since this functional's gaps are too narrow and the levels may belong to the film's cut faces."}, "bulk_crystal": {"method": "The dielectric response of the film's bulk crystal in r²SCAN+rVV10, along the film's normal, at 0 K and in a fixed cell", "program": "our DFT code", "known_error": "Against measurements, the electronic value was 5% too high on average (41 crystals). The static one was a median of 5% off (43), but up to 60% too high where a mode is soft, and over three times too high in rutile.", "pressure_at_this_lattice_GPa": -0.5, "static_permittivity": 5.79, "electronic_permittivity": 5.79}, "structure": {"about": "As relaxed above. The first 161 atoms are the film's.", "cell_in_the_plane_A": [[-1.258, 6.538], [-5.033, -4.359]], "symbols": "C C C C C C C C C C C C C C C C C C C C C C H C C C C C C C C C C C C C C C C C C C C C C H C C C C C C C C C C C C C C C C C C C C C C H C C C C C C C C C C C C C C C C C C C C C C H C C C C C C C C C C C C C C C C C C C C C C H C C C C C C C C C C C C C C C C C C C C C C H C C C C C C C C C C C C C C C C C C C C C C H Se Ga Ga Se Se Ga Ga Se Se Ga Ga Se", "positions_A": "-3.78 -2.18 32.79; -2.52 -1.45 32.30; -2.52 -1.45 30.75; -3.78 -0.73 30.24; -3.78 -0.73 28.70; -3.78 -2.18 28.19; -3.78 -2.18 26.64; -2.52 -1.45 26.13; -2.52 -1.45 24.59; -3.78 -0.73 24.08; -3.78 -0.73 22.54; -3.78 -2.18 22.02; -3.78 -2.18 20.48; -2.52 -1.45 19.97; -2.52 -1.45 18.43; -3.78 -0.73 17.92; -3.78 -0.73 16.37; -3.78 -2.18 15.86; -3.78 -2.18 14.32; -2.52 -1.45 13.81; -2.53 -1.45 12.24; -3.79 -0.73 11.76; -3.78 -2.18 33.89; -5.03 0.00 32.79; -3.78 0.73 32.30; -3.78 0.73 30.75; -5.03 1.45 30.24; -5.03 1.45 28.70; -5.03 0.00 28.19; -5.03 0.00 26.64; -3.78 0.73 26.13; -3.78 0.73 24.59; -5.03 1.45 24.08; -5.03 1.45 22.54; -5.03 0.00 22.02; -5.03 0.00 20.48; -3.78 0.73 19.97; -3.78 0.73 18.43; -5.03 1.45 17.92; -5.03 1.45 16.38; -5.04 0.00 15.86; -5.04 0.00 14.32; -3.78 0.72 13.82; -3.76 0.72 12.25; -5.01 1.46 11.78; -5.03 0.00 33.89; -2.52 0.00 32.79; -1.26 0.73 32.30; -1.26 0.73 30.75; -2.52 1.45 30.24; -2.52 1.45 28.70; -2.52 0.00 28.19; -2.52 0.00 26.64; -1.26 0.73 26.13; -1.26 0.73 24.59; -2.52 1.45 24.08; -2.52 1.45 22.54; -2.52 0.00 22.02; -2.52 0.00 20.48; -1.26 0.73 19.97; -1.26 0.73 18.43; -2.52 1.45 17.92; -2.52 1.45 16.38; -2.52 0.00 15.86; -2.52 0.00 14.32; -1.25 0.73 13.82; -1.26 0.74 12.25; -2.52 1.45 11.85; -2.52 0.00 33.89; -3.78 2.18 32.79; -2.52 2.91 32.30; -2.52 2.91 30.75; -3.78 3.63 30.24; -3.78 3.63 28.70; -3.78 2.18 28.19; -3.78 2.18 26.64; -2.52 2.91 26.13; -2.52 2.91 24.59; -3.78 3.63 24.08; -3.78 3.63 22.54; -3.78 2.18 22.02; -3.78 2.18 20.48; -2.52 2.91 19.97; -2.52 2.91 18.43; -3.78 3.63 17.92; -3.78 3.63 16.37; -3.78 2.18 15.86; -3.78 2.18 14.32; -2.52 2.91 13.82; -2.53 2.90 12.25; -3.77 3.65 11.76; -3.78 2.18 33.89; -5.03 -4.36 32.79; -5.03 2.91 32.30; -5.03 2.91 30.75; -5.03 -2.90 30.24; -5.03 -2.90 28.70; 0.00 0.00 28.19; 0.00 0.00 26.64; -5.03 2.91 26.13; -5.03 2.91 24.59; -5.03 -2.90 24.08; -5.03 -2.90 22.54; 0.00 0.00 22.02; 0.00 0.00 20.48; -5.03 2.91 19.97; -5.03 2.91 18.43; -5.03 -2.91 17.92; -5.03 -2.91 16.37; 0.00 0.00 15.86; -5.03 -4.36 14.32; -5.03 2.91 13.81; -5.03 2.92 12.24; -5.02 -2.91 11.76; -6.29 2.18 33.89; -1.26 2.18 32.79; -5.03 -1.45 32.30; -5.03 -1.45 30.75; -1.26 3.63 30.24; -1.26 3.63 28.70; -1.26 2.18 28.19; -1.26 2.18 26.64; -5.03 -1.45 26.13; -5.03 -1.45 24.59; -1.26 3.63 24.08; -1.26 3.63 22.54; -1.26 2.18 22.02; -1.26 2.18 20.48; -5.03 -1.45 19.97; -5.03 -1.45 18.43; -1.26 3.63 17.92; -1.26 3.63 16.38; -1.26 2.18 15.86; -1.26 2.18 14.32; -5.04 -1.46 13.81; -5.03 -1.47 12.24; -1.26 3.61 11.78; -1.26 2.18 33.89; -2.52 4.36 32.79; -1.26 5.09 32.30; -1.26 5.09 30.75; -1.26 -0.73 30.24; -1.26 -0.73 28.70; -2.52 4.36 28.19; -2.52 4.36 26.64; -1.26 5.09 26.13; -1.26 5.09 24.59; -1.26 -0.73 24.08; -1.26 -0.73 22.54; -2.52 4.36 22.02; -2.52 4.36 20.48; -1.26 5.09 19.97; -1.26 5.09 18.43; -1.26 -0.73 17.92; -1.26 -0.73 16.38; -2.52 4.36 15.86; -2.52 4.36 14.32; -1.26 5.09 13.80; -1.26 5.09 12.21; -1.28 -0.71 11.78; -2.52 4.36 33.89; -2.10 -0.73 6.00; -4.16 -0.10 7.14; -3.79 -0.64 9.61; -1.45 -0.50 9.79; -4.61 2.18 6.00; -0.35 0.81 7.14; -5.10 -2.96 9.61; -4.74 1.51 9.79; -0.84 2.91 6.00; -3.05 3.65 7.14; -3.70 3.60 9.61; -1.36 3.36 9.79"}, "run_times": ["structure search with the learned potential PET-MAD and D3 (185 atoms): 741 s on 16 vCPUs (AMD EPYC).", "r²SCAN+rVV10 relaxation of the stack in our DFT code (173 atoms): 232 s on 16 vCPUs (AMD EPYC).", "r²SCAN+rVV10 gating of the stack with frozen ions in our DFT code (173 atoms): 526 s on 16 vCPUs (AMD EPYC).", "r²SCAN+rVV10 dielectric response of the bulk crystal in our DFT code (2 atoms): 11 s on 16 vCPUs (AMD EPYC)."]}